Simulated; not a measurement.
{"formula": "Ca3CuAu6Ge4", "space_group": "Imm2", "property": "orbital make-up of the electronic states", "method": {"name": "r²SCAN, with Löwdin's projections of the states", "program": "our DFT code", "known_error": "In our tests on 61 crystals, our DFT code and VASP agreed within 0.05 eV on a centre and 1 point on a share nine times in ten, but another choice of orbitals often changes a share by 10 to 60% of itself, and typically moves a centre by 0.1 eV, or by 0.3 for an early metal's d and 0.7 for a metal's p."}, "notes": ["Our DFT code projects the states on free atoms' orbitals, made orthogonal by Löwdin's method, and our own script averages over energy, so counts and shares are approximate.", "A shell's centre is the mean energy of the middle 80% of its filled states, over all its element's atoms, and its marks are the means around their 10% and 90% points. Its count includes its share of the bonds, so a formally empty shell has one too.", "Energies are from the Fermi level, and states are counted down to −12 eV, or −17 for Ge 4s and Ge 4p. A shell may have gaps between its marks, so its centre is a mean and needn't be a level. Weight in a distant band can pull a mark far out, and the centre too.", "Densities of states are of both spins, and are converged to about 5%, except beside narrow peaks and in dips. Those at the Fermi level are averaged over about 0.1 eV, so beside a steep edge they take in its tail.", "The rest of the states lies in shells that aren't named, such as most elements' outer s, or in no orbital, as between the atoms. Most metals' empty p shells aren't projected on, so their neighbours' counts and shares take in part of that weight.", "The empty d shell of Ca is projected on for the shares, and not for the counts.", "The d shell of Ca is wide enough to take in part of the neighbours' states, so its weight at the Fermi level can be too high.", "These states are calculated without spin–orbit coupling, which would split Au 5d."], "structure": {"cell": {"a": 4.438, "b": 13.178, "c": 9.333}, "sites": [["Ca", "2a", 0, 0, 0], ["Ca", "4d", 0, 0.2974, 0.0014], ["Cu", "2a", 0, 0, 0.5102], ["Au", "2b", 0, 0.5, 0.164], ["Au", "2b", 0, 0.5, 0.8467], ["Au", "4d", 0, 0.1269, 0.271], ["Au", "4d", 0, 0.3487, 0.3801], ["Ge", "4d", 0, 0.1337, 0.7205], ["Ge", "4d", 0, 0.3266, 0.6517]], "relaxed_in": "r²SCAN", "starting_structure": "a calculated one, made by putting other elements into a structure from the Materials Project or the Crystallography Open Database and relaxing it with the learned potential PET-OMat"}, "values": {"filled_shells": {"Cu 3d": {"electrons_per_atom": 9.8, "centre_eV": -2.62, "lower_mark_eV": -4.3, "upper_mark_eV": -1.7}, "Au 5d": {"electrons_per_atom": 9.7, "centre_eV": -4.89, "lower_mark_eV": -6.2, "upper_mark_eV": -3.2}, "Ge 4s": {"electrons_per_atom": 1.6, "centre_eV": -8.67, "lower_mark_eV": -10.9, "upper_mark_eV": -2.5}, "Ge 4p": {"electrons_per_atom": 3.3, "centre_eV": -3.31, "lower_mark_eV": -6.8, "upper_mark_eV": -0.6}}, "states_at_the_fermi_level_per_eV_per_atom": 0.32, "mean_states_per_eV_per_atom_in_ranges_from_the_fermi_level": {"−1.5 to 0 eV": 0.39, "−0.3 to 0 eV": 0.4, "0 to 0.3 eV": 0.25, "0 to 1.5 eV": 0.29}, "shares_at_the_fermi_level_percent": {"Ge 4p": 39, "Ca 3d": 18, "Au 5d": 14, "Ge 4s": 5, "Cu 3d": 3, "the rest": 21}, "states_at_the_fermi_level_per_eV_per_atom_of_its_element": {"Ca 3d": 0.27, "Cu 3d": 0.13, "Au 5d": 0.1, "Ge 4s": 0.056, "Ge 4p": 0.43}}, "ground_state": {"method": "r²SCAN", "program": "our DFT code", "energy_above_hull_meV_per_atom": 22, "magnetic_order": "none"}, "notes_on_the_results": {"notes": ["Within 1.5 eV of the Fermi level the density of states, per eV and atom and averaged over about 0.1 eV, is highest (0.50) at −1.35 eV. Within 1.5 eV of the Fermi level it is lowest (0.20) at +0.35 eV."]}, "run_times": {"this_property": ["Our DFT code, r²SCAN single point with density of states, 2 runs (14 atoms, 9×9×9 k-mesh, 16×16×16 k-mesh for the density of states): 3.5 to 6.8 min each on 16 vCPUs.", "Of these, the runs added for the analysis of the shells (methods run: r²SCAN) used 57 vCPU-minutes.", "Of these, the runs added for the analysis of the Fermi level (methods run: r²SCAN) used 1.8 vCPU-hours.", "A calculation may also rest on runs that weren't added for it."]}}